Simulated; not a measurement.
{"formula": "Ra2LaPaO6", "space_group": "Fm-3m", "property": "relaxed structure and formation energy", "method": {"name": "r²SCAN", "program": "dft", "known_error": "On compounds of Pa to Cm in our tests, with or without rVV10, it missed over 50 measured formation enthalpies by 0.07 to 0.08 eV per atom and 147 volumes by 2.2% on average."}, "notes": ["A learned potential took the relaxation's first steps, and DFT finished it. No distortion of lower symmetry was looked for, except any that an order of spins or orbitals brings, so the crystal may be unstable against one.", "The values with spin–orbit coupling rest on a further run, with no atom moved. All the others leave it out. With Pa to Cm we haven't tested the coupling's effect on the formation energy against measurement, and it can differ much between functionals and between programs.", "The hull is built from a list of measured and predicted phases of these elements, in the same method. Most of those were relaxed by a learned potential and then loosely by DFT, which in a few left the potential's cell as it was.", "In our tests the cohesive energies of Th to Cm missed by up to 1 eV per atom.", "The formation energy is relative to bcc Ra, double hcp La, tetragonal Pa and O₂ molecules.", "Our list of phases has no other structure of this formula, so none was compared.", "Nearly all the compounds of Ra from which the hull is built are copies of like elements' compounds, so a missing competing phase is likelier than usual.", "Few compounds of Pa have been made, so a missing competing phase is likelier than usual.", "Radium and protactinium have no stable isotopes, so this crystal is radioactive.", "Where empty 5f levels set the gap, that in r²SCAN can be far narrower than a hybrid functional's, and we haven't tested it against measurement.", "With spin–orbit coupling a gap in r²SCAN is usually too narrow, so it needn't be nearer the real one than the gap without."], "values": {"formation_energy_eV_per_atom": -3.478, "energy_above_hull_meV_per_atom": 0, "cohesive_energy_eV_per_atom": 6.51, "band_gap_eV": 3.79, "gap_is_direct": true, "least_direct_gap_eV": 3.79, "density_g_per_cm3": 8.09, "volume_Å3_per_atom": 18.84, "magnetic_order": "none", "formation_energy_with_spin_orbit_eV_per_atom": -3.488, "band_gap_with_spin_orbit_eV": 3.38, "least_direct_gap_with_spin_orbit_eV": 3.41, "dimensions_of_bonding": 3, "is_polar": false, "nearest_neighbours_Å": {"Pa–O": 2.17, "La–O": 2.38, "Ra–O": 3.22}, "neighbours": {"Ra": "12 O at 3.22 Å [RaO₁₂ cuboctahedron]", "La": "6 O at 2.38 Å [LaO₆ octahedron]", "Pa": "6 O at 2.17 Å [PaO₆ octahedron]", "O": "1 Pa at 2.17 Å, 1 La at 2.38 Å and 4 Ra at 3.22 Å"}, "shortest_distances_of_other_pairs_Å": {"Ra–La": 3.94, "Ra–Pa": 3.94}, "lowest_mixture_of_other_formulas": [{"formula": "Ra2Pa2O7", "space_group": "Imma", "share_of_atoms": 0.55, "formation_energy_eV_per_atom": -3.631, "structure_is_by_analogy": true}, {"formula": "RaLa2O4", "space_group": "Pnma", "share_of_atoms": 0.35, "formation_energy_eV_per_atom": -3.375, "structure_is_by_analogy": true}, {"formula": "RaO", "space_group": "Fm-3m", "share_of_atoms": 0.1, "formation_energy_eV_per_atom": -2.527, "structure_is_by_analogy": true}], "energy_above_that_mixture_meV_per_atom": -47}, "structure": {"cell": {"a": 9.101}, "sites": [["Ra", "8c", 0.25, 0.25, 0.25], ["La", "4a", 0, 0, 0], ["Pa", "4b", 0.5, 0.5, 0.5], ["O", "24e", 0.261, 0, 0]], "relaxed_in": "r²SCAN", "before_relaxation": {"source": "a guess, made by putting other elements into another crystal's structure, with its cell estimated from like compounds, by learned potentials and a fit to DFT's volumes", "space_group": "Fm-3m", "cell": {"a": 9.123}, "sites": [["Ra", "8c", 0.25, 0.25, 0.25], ["La", "4a", 0, 0, 0], ["Pa", "4b", 0.5, 0.5, 0.5], ["O", "24e", 0.2604, 0, 0]]}}, "notes_on_the_results": {"notes": ["Through its 12 O, Ra shares faces with 6 Ra, 4 La and 4 Pa, and corners with 12 Ra. Through its 6 O, La shares faces with 8 Ra, and corners with 6 Pa. Through its 6 O, Pa shares faces with 8 Ra, and corners with 6 La.", "The relaxed crystal is itself among the listed phases, one built by analogy with a form of Ba₂LaPaO₆.", "No moments survive from a start with parallel spins.", "The band gap is direct, at Γ. The conduction bands are as low at L, to within 0.01 eV."]}, "run_times": {"relaxation_and_ground_state": ["The learned potential PET-MAD, first guess at the structure, which DFT may not use (10 atoms): 14 s on 4 vCPUs (AMD EPYC).", "r²SCAN single point, 3 runs (10 atoms): from 9 s (3×3×3 k-mesh) to 19 s (4×4×4 k-mesh, spin-polarised) on 4 vCPUs (Intel Xeon), summing to 42 s.", "r²SCAN relaxation (10 atoms, 4×4×4 k-mesh, 4 steps): 24 s on 4 vCPUs (Intel Xeon).", "r²SCAN single point with band energies, 2 runs (10 atoms, 4×4×4 k-mesh): 10 s (bands at 12 k-points) and 25 s (bands at 32 k-points) on 4 vCPUs (Intel Xeon).", "r²SCAN+SOC single point with band energies (10 atoms, 3×3×3 k-mesh, bands at 7 k-points): 76 s on 4 vCPUs (Intel Xeon).", "r²SCAN+SOC single point with band energies (10 atoms, 3×3×3 k-mesh, with a search for the band edges over many further k-points): 58 s on 16 vCPUs (Intel Xeon).", "Together these used 28 vCPU-minutes."]}}